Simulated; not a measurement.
{"formula": "Ca2NiMnO6", "space_group": "P312", "property": "refractive index and optical absorption", "method": {"name": "r²SCAN+U by independent particles, moved to HSE06's gap, without excitons, local fields, phonons or spin–orbit coupling", "program": "dft"}, "notes": ["In a magnet one shift for all transitions is crude, and those within an ion's own shell, which colour many such crystals, are missing.", "The onsets share the error of HSE06's gap. In our tests on 44 magnetic insulators of 3d metals, HSE06 missed the measured gap, mostly an edge of absorption, by 0.7 eV on average, and was usually too wide.", "Coordinates of k are in the reciprocal axes of the conventional cell.", "The remaining notes are on the crystal's structure and ground state.", "In our tests on oxides, the gap in r²SCAN with a U missed measured ones by 0.5 eV on average, and was about as often too wide as too narrow.", "r²SCAN+U can choose the wrong magnetic order, or give one to a crystal that really has none."], "caution": "Some of these results are doubtful; see the notes after them.", "values": {"refractive_index_at_long_wavelengths": 2.2, "electronic_permittivity": 4.84, "refractive_index_at_589_nm": 2.33, "refractive_index_at_589_nm_by_polarisation": {"across c": 2.21, "along c": 2.56}, "birefringence_at_long_wavelengths": 0.289, "birefringence_at_589_nm": 0.347, "abbe_number": 11, "onset_of_direct_absorption_at_1_per_μm_eV": 3.29, "onset_above_band_gap_eV": 0.18, "onset_of_direct_absorption_at_10_per_μm_eV": 3.5, "direct_absorption_at_589_nm_per_μm": 0, "efficiency_of_an_ideal_solar_cell_0.5_μm_thick_by_direct_absorption_percent": 2.2}, "structure": {"cell": {"a": 5.423, "c": 4.88}, "sites": [["Ca", "1a", 0, 0, 0], ["Ca", "1d", "1/3", "2/3", 0.5], ["Ni", "1e", "2/3", "1/3", 0], ["Mn", "1f", "2/3", "1/3", 0.5], ["O", "6l", 0.4012, 0.0679, 0.2479]], "relaxed_in": "r²SCAN+U (U = 2.4 eV on Ni and 1.7 eV on Mn)", "starting_structure": "a calculated one from the Alexandria database"}, "ground_state": {"method": "r²SCAN+U", "program": "dft", "energy_above_hull_meV_per_atom": 23, "magnetic_order": "ferromagnetic", "kind_of_order_is_decided_in_this_method": false}, "notes_on_the_results": {"notes": ["The shift to HSE06's gap, of 1.23 eV, is probably set by d or f levels. It would then be false for the other transitions, and this spectrum far from the real one.", "Every transition is moved up by 1.23 eV, which makes the least direct gap 3.24 eV, as in HSE06. The band gap in HSE06 is 3.11 eV, and without a phonon or the flip of a spin nothing is absorbed between the two.", "The transition across r²SCAN+U's least direct gap, at a point near k = (0, 0, 0.08), is forbidden or nearly so: its Kane energy 2|p|²/m is under 0.01 eV. The first transition at that point whose mean Kane energy is 1 eV or more lies 2.55 eV higher.", "The polarisations' onsets lie close together: their spread, from where one reaches 1 per μm to where all do, is 0.02 eV.", "Up to 10 eV, the mean ε₂, smoothed, has 5 peaks, of which the lowest in energy and the most prominent are 6.0 at 4.1 eV, 6.9 at 5.9 eV, 5.1 at 6.9 eV and 2.3 at 8.3 eV.", "Sunlight (AM1.5G) offers 1.3 mA/cm² above the band gap of 3.11 eV, of which a film 500 nm thick on a mirror, with no reflection at its front, absorbs 0.8 by direct transitions. With only the radiative loss of a perfect absorber with that gap, a film's efficiency would be 2.2%.", "If this gap lies between the filled and the empty d levels of Ni, HSE06 may overstate it, since in pyrite it sets such levels over 1 eV farther apart than GW does (Zhang and Jiang, 2021, Front. Chem. 9, 747972). The onsets would then be too high, and the index too low.", "The remaining notes are on the crystal's structure and ground state.", "The magnetic order is undecided, since the lowest states are too close to rank with confidence.", "The gap depends on the order: in r²SCAN+U and on the same k-points, another state, with opposed spins and no net moment, has a gap that is 0.05 eV wider."], "on_the_method": {"known_error": "In our test on pyrite, in which so large a shift was set by d levels, this method put the edge of absorption over 1 eV too high."}}, "run_times": {"this_property": ["HSE06 single point with band energies (10 atoms, 80 k-points, bands at 5 k-points, spin-polarised): 49 s on 16 vCPUs (AMD EPYC).", "r²SCAN+U single point with independent-particle optics, 2 runs (10 atoms, 384 k-points, spin-polarised): 1.8 min (1 k-point for the optics, 35 empty bands) and 12 min (49 empty bands) on 4 vCPUs (AMD EPYC).", "Together these used 67 vCPU-minutes."]}}